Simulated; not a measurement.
{"conductor": "Pt (fcc)", "space_group": "Fm-3m (225)", "shape": "a free-standing wire along [100]", "atoms_in_the_bare_cut's_repeat": "Pt21", "nominal_diameter_nm_at_PBEsol's_lattice": 1.01, "series": ["The wires of Pt (fcc) along [100]"], "about": "The ballistic conductance counts the channels that are open along the current, with the atoms at rest. It's the most that this perfect periodic structure could pass, with ideal contacts, and isn't a resistivity: a real line conducts far less once it's longer than a mean free path, and roughness can scatter its surface's states most.", "method": "Plane-wave PAW DFT in VASP, in PBEsol, r²SCAN, RPBE and PBEsol+SOC, at 450 eV, with the datasets Pt, about 11 Å of vacuum and no dipole correction. The structure is PBEsol's, and in r²SCAN and RPBE it's scaled evenly to that method's own bulk volume, without being relaxed again. PBEsol+SOC adds spin–orbit coupling to PBEsol's converged potential, without further self-consistency. The self-consistent run, which gives the work function, has a Gaussian smearing of 0.06 eV, and k-points that span 60 Å or more. In its fixed potential we took the bands and their slopes at 51 k-points in PBEsol, on a mesh that is 3 times as fine near the Fermi level. Our own script then continued each level linearly across its cell of that mesh, found the chemical potential at 300 K, and averaged the number of open channels over the electrons' energies. The bulk's values are calculated likewise, along the same direction. The nominal diameter and cross-section are those of a cylinder that holds the conductor's atoms at the bulk's mean volume for an atom. The excess energy is at 0 K, over as much of the bulk crystal as its atoms make. 1 fΩ m² is 10⁻¹⁵ Ω m², and one quantum is 77.5 µS.", "structure_found_by": "Of the round cuts of about this diameter through the crystal, we took the one that breaks the fewest bonds for its girth, by a count of bonds and not by DFT. It keeps PBEsol's bulk lattice along its axis, in the shortest repeat. PBEsol relaxed all its atoms, both as cut and from a shaken start with no symmetry. The shaken one ended no lower, to within 7 meV, so PBEsol then relaxed the other. Longer repeats and other packings weren't searched, so it needn't be the lowest form, and a real wire might reconstruct or break up. PBEsol's relaxation has 0.1 eV of smearing, and k-points that span 40 Å or more. With those it also tried a start with parallel moments and one with mixed signs. No moment of 0.1 μB stayed that lowers the cell by 3 meV, so the final runs start with no spin. PBEsol was also searched again with its final run's settings, from parallel and mixed moments, and the lowest settled state is taken if it's over 3 meV lower, in that method alone and with no further relaxation.", "tests": "Our sums gave free electrons' exact conductance within 1% in one, two and three dimensions, but they can miscount at a node or a small gap, usually upwards, unless the mesh there is very fine. Several metals' bulk conductances are within about 1% of those that a second code, our DFT code, gave by another method, and CoSi's and CuAl2's within 3%. A finer mesh moved most tested bulks' by at most about 1%. In six wires, of Cu, Ru, Mo, NiAl, CoSi and NbAs, a cutoff of 600 eV, 5 Å more vacuum or denser k-points in the self-consistent run moved r²SCAN's conductance by at most 1.3%, its excess energy by 0.2% and its work function by 0.09 eV (2%). Two other settings matter more. ", "lab_check": "The conductance hasn't been checked against measurements. The work functions missed our check, on 24 clean faces of ten elements, in films of 1.5 nm or more, against Derry, Kern and Worth's recommended values (as arXiv:1902.07811 quotes them). On average r²SCAN's were 0.28 eV (5.9%) off, PBEsol's 0.20 eV (4.2%) and RPBE's 0.41 eV (8.7%), mostly too low, where our mark was 5%. Their changes between faces were 38 to 43% off, against a mark of 35%, though about 89% had the right sign.", "results": {"PBEsol": {"ballistic_conductance_along": {"[100]": {"in_quanta_of_2e2_over_h": 12.6, "per_area_of_the_cross_section_per_fOhm_m2": 1.21, "the_bulk's_per_fOhm_m2": 2.19, "over_the_bulk's": 0.555, "quanta_with_the_chemical_potential_shifted_by_eV": {"-0.2": 11.4, "-0.1": 13.5, "+0.1": 11.3, "+0.2": 9.98}, "conductivity_over_the_bulk's_if_all_states_had_one_lifetime": 0.303}}, "density_of_states_at_the_chemical_potential_per_eV_and_atom_of_the_conductor": 1.89, "the_bulk's_density_of_states": 2.0, "work_function_eV": 5.33, "excess_energy_eV_per_atom": 0.889, "excess_energy_per_nominal_surface_J_m2": 2.4}, "r²SCAN": {"lengths_scaled_by": 1.0068, "ballistic_conductance_along": {"[100]": {"in_quanta_of_2e2_over_h": 11.9, "per_area_of_the_cross_section_per_fOhm_m2": 1.13, "the_bulk's_per_fOhm_m2": 2.07, "over_the_bulk's": 0.548, "quanta_with_the_chemical_potential_shifted_by_eV": {"-0.2": 11.6, "-0.1": 13.3, "+0.1": 11.4, "+0.2": 10.4}, "conductivity_over_the_bulk's_if_all_states_had_one_lifetime": 0.323}}, "density_of_states_at_the_chemical_potential_per_eV_and_atom_of_the_conductor": 1.57, "the_bulk's_density_of_states": 1.97, "work_function_eV": 5.29, "excess_energy_eV_per_atom": 0.811, "excess_energy_per_nominal_surface_J_m2": 2.16}, "RPBE": {"lengths_scaled_by": 1.0189, "ballistic_conductance_along": {"[100]": {"in_quanta_of_2e2_over_h": 12.5, "per_area_of_the_cross_section_per_fOhm_m2": 1.16, "the_bulk's_per_fOhm_m2": 2.06, "over_the_bulk's": 0.561, "quanta_with_the_chemical_potential_shifted_by_eV": {"-0.2": 12.0, "-0.1": 13.2, "+0.1": 11.5, "+0.2": 9.3}, "conductivity_over_the_bulk's_if_all_states_had_one_lifetime": 0.306}}, "density_of_states_at_the_chemical_potential_per_eV_and_atom_of_the_conductor": 2.01, "the_bulk's_density_of_states": 2.21, "work_function_eV": 5.13, "excess_energy_eV_per_atom": 0.645, "excess_energy_per_nominal_surface_J_m2": 1.68}, "PBEsol+SOC": {"ballistic_conductance_along": {"[100]": {"in_quanta_of_2e2_over_h": 6.69, "per_area_of_the_cross_section_per_fOhm_m2": 0.644, "the_bulk's_per_fOhm_m2": 1.76, "over_the_bulk's": 0.366, "quanta_with_the_chemical_potential_shifted_by_eV": {"-0.2": 7.35, "-0.1": 8.06, "+0.1": 9.04, "+0.2": 7.81}, "conductivity_over_the_bulk's_if_all_states_had_one_lifetime": 0.174}}, "density_of_states_at_the_chemical_potential_per_eV_and_atom_of_the_conductor": 1.27, "the_bulk's_density_of_states": 1.74}}, "agreement_on_the_conductance_per_area": {"[100]": {"range_across_methods_as_percent_of_their_mean": 55, "it_is": "below the bulk's in every method"}}, "inside_the_wire": {"about": "In PBEsol. The shares of the conductance along [100] weigh each state by its projections on the atoms' spheres, which favour d orbitals.", "a_bond_joins_atoms_of_the_ideal_cut_within_A": 3.32, "percent_of_the_bulk's_bonds_lost": 27, "mean_change_in_a_bond's_length_percent": -1.3, "widest_distance_across_between_nuclei_A": 8.4, "percent_of_atoms_that_lost_a_bond": 76, "percent_of_the_conductance_on_those": 85}, "structure_in_PBEsol": {"repeat_A": [[3.9171, 0.0, 0.0]], "currents'_directions": {"[100]": [1.0, 0.0, 0.0]}, "atoms_A": [["Pt", 0.0, 4.95, 8.574], ["Pt", 1.959, 6.262, 7.261], ["Pt", 1.959, 3.638, 9.886], ["Pt", 1.959, 6.262, 9.886], ["Pt", 1.959, 3.638, 7.261], ["Pt", 0.0, 8.007, 8.574], ["Pt", 0.0, 1.893, 8.574], ["Pt", 0.0, 4.95, 5.517], ["Pt", 0.0, 4.95, 11.63], ["Pt", 0.0, 7.661, 5.863], ["Pt", 0.0, 2.239, 11.285], ["Pt", 0.0, 7.661, 11.285], ["Pt", 0.0, 2.239, 5.863], ["Pt", 1.959, 8.886, 7.118], ["Pt", 1.959, 8.886, 10.029], ["Pt", 1.959, 1.014, 7.118], ["Pt", 1.959, 1.015, 10.029], ["Pt", 1.959, 6.406, 4.638], ["Pt", 1.959, 3.494, 4.638], ["Pt", 1.959, 6.406, 12.509], ["Pt", 1.959, 3.494, 12.509]]}, "run_times": ["PBEsol relaxation of a bulk crystal, in VASP, 2 runs (1 atoms): 8 to 11 s each on 16 vCPUs (AMD EPYC).", "PBEsol bands of a bulk crystal, in VASP (1 atoms): 111 s on 16 vCPUs (AMD EPYC).", "r²SCAN relaxation of a bulk crystal, in VASP, 2 runs (1 atoms): 14 to 28 s each on 16 vCPUs (AMD EPYC).", "r²SCAN bands of a bulk crystal, in VASP (1 atoms): 319 s on 16 vCPUs (AMD EPYC).", "RPBE relaxation of a bulk crystal, in VASP, 2 runs (1 atoms): 6 to 22 s each on 16 vCPUs (AMD EPYC).", "RPBE bands of a bulk crystal, in VASP (1 atoms): 39 s on 16 vCPUs (AMD EPYC).", "PBEsol bands with spin–orbit coupling of a bulk crystal, in VASP (1 atoms): 564 s on 16 vCPUs (AMD EPYC).", "PBEsol relaxation of a wire, in VASP, 3 runs (21 atoms): 145 to 662 s each on 32 vCPUs (AMD EPYC, Intel Xeon).", "PBEsol single point of a wire, in VASP, 4 runs (21 atoms): 209 to 375 s each on 32 vCPUs (AMD EPYC, Intel Xeon).", "PBEsol bands of a wire, in VASP (21 atoms): 456 s on 32 vCPUs (AMD EPYC).", "PBEsol single point of a bulk crystal, in VASP (1 atoms): 16 s on 16 vCPUs (Intel Xeon).", "r²SCAN bands of a wire, in VASP (21 atoms): 1,018 s on 32 vCPUs (Intel Xeon).", "r²SCAN single point of a bulk crystal, in VASP (1 atoms): 41 s on 16 vCPUs (AMD EPYC).", "RPBE bands of a wire, in VASP (21 atoms): 578 s on 32 vCPUs (Intel Xeon).", "RPBE single point of a bulk crystal, in VASP (1 atoms): 17 s on 16 vCPUs (Intel Xeon).", "PBEsol bands with spin–orbit coupling of a wire, in VASP (21 atoms): 2,742 s on 32 vCPUs (AMD EPYC)."]}